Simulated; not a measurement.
{"formula": "CuPN2", "space_group": "I-42d", "property": "core-level binding energy in X-ray photoemission", "of": {"line": "P 2p3/2"}, "method": {"name": "HSE06 without the valence electrons' spin–orbit coupling, with a core electron taken out of one atom in a supercell of 64 atoms, and the valence electrons relaxed (ΔSCF)", "program": "dft", "known_error": "In our tests without moments, this calculation in HSE06 missed 25 measured lines of B to Ti by 0.45 eV on average, mostly on the low side."}, "notes": ["The hole leaves the supercell charged. The DFT code adds 0.40 eV for its periodic images, with the electrons' permittivity of 6.0 to 6.1 that it gives in r²SCAN.", "Counted from the valence band's top, an energy tells as much of that top as of the atom's charge, and a spectrum that is counted from the Fermi level would lie higher.", "The energies are the calculation's own, with no measured line to set their scale. In the supercell, the DFT code's search for a lower state of the electrons was off. Satellites, vibrations and surfaces are left out.", "The remaining notes are on the crystal's structure and ground state.", "The gap in r²SCAN is typically 20 to 30% too narrow, by our tests."], "values": {"binding_energy_from_the_valence_band_top_eV": 132.0, "counted_from": "the valence band's top"}, "structure": {"cell": {"a": 4.461, "c": 7.692}, "sites": [["Cu", "4a", 0, 0, 0], ["P", "4b", 0, 0, 0.5], ["N", "8d", 0.3341, 0.25, 0.125]], "relaxed_in": "r²SCAN", "starting_structure": "a calculated one from the Materials Project"}, "ground_state": {"method": "r²SCAN", "program": "dft", "energy_above_hull_meV_per_atom": 16, "magnetic_order": "none"}, "notes_on_the_results": {"notes": ["The same calculation in plain r²SCAN gives 134.79 eV. Part of that difference is the core's own, and alike in all of the element's crystals.", "The energies include +0.09 eV, by which a finer search of the k-points moves their zero in the ground state's own functional."]}, "run_times": {"this_property": ["HSE06 single point (8 atoms, 4×4×4 k-mesh): 8 s on 16 vCPUs (AMD EPYC).", "r²SCAN DFPT permittivity and Born charges with their ground state (8 atoms, 245 k-points, 480-point k-mesh for the field's response in a reduced basis): 8.4 min on 4 vCPUs (AMD EPYC).", "pydefect, image-charge correction: 2 s on 4 vCPUs (AMD EPYC).", "HSE06 ΔSCF core-level binding energy from a ground state and a spin-polarised core-hole run (64 atoms, 2×2×2 k-mesh): 6.6 min on 16 vCPUs (AMD EPYC).", "r²SCAN single point (8 atoms, 4×4×4 k-mesh): 4 s on 4 vCPUs (AMD EPYC).", "r²SCAN ΔSCF core-level binding energy from a ground state and a spin-polarised core-hole run (64 atoms, 2×2×2 k-mesh): 31 s on 16 vCPUs (AMD EPYC).", "Together these used 2.5 vCPU-hours."]}}